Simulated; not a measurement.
{"formula": "Ba4In6O13", "space_group": "Iba2", "property": "surface energy and band edges", "of": {"face": "(1 0 0)", "termination": "half a plane of O, with O at 0.92 Å beneath it as cut"}, "method": {"name": "r²SCAN on a slab, with HSE06 for the band edges that are marked so", "program": "dft", "known_error": "In our tests on ten faces, ionisation energies were on average 0.4 eV off in HSE06 and 0.8 in r²SCAN, and up to 1.1 and 1.7 too low (MgO), and seven faces' affinities 0.3 and 0.4 eV off on average, and up to 0.9 and 1.2; the surface energy is untested."}, "notes": ["Those differ slightly, which adds to the error of any difference between the runs, and can by itself fail a check.", "The cut leaves half of one plane on each side, and a face that ends in a whole plane can have very different values.", "The cut breaks 13.1 Ba–O (2.75 to 3.17 Å) and 9.8 In–O (2.07 to 2.34 Å) bonds per nm², for the two new faces together.", "The slab is bare and stoichiometric. A learned potential (PET-OMat) chose its cut and starting positions, from which r²SCAN relaxed it, with its middle held. A reconstruction may have been missed.", "The remaining notes are on the crystal's structure and ground state.", "The gap of an oxide of Zn, Cd, In or tetravalent Sn in r²SCAN is often half the real one."], "values": {"surface_energy_J_per_m2": 0.96, "ionisation_energy_eV": 5.43, "electron_affinity_eV": 4.55, "ionisation_energy_hse06_eV": 5.97, "electron_affinity_hse06_eV": 4.32, "gap_at_face_eV": 0.88, "tensile_surface_stress_averaged_over_directions_N_per_m": 0.4, "outer_atoms_move_out_from_slab_middle_A": {"O": {"least": -0.63, "greatest": -0.24}}}, "structure": {"cell": {"a": 11.88, "b": 21.009, "c": 5.822}, "sites": [["Ba", "8c", 0.1234, 0.3362, 0], ["Ba", "8c", 0.1313, 0.1559, 0.007], ["In", "8c", 0.1061, 0.4523, 0.5023], ["In", "8c", 0.124, 0.2471, 0.5014], ["In", "8c", 0.1284, 0.0368, 0.5635], ["O", "4a", 0, 0, 0.2895], ["O", "8c", 0.0035, 0.2404, 0.7581], ["O", "8c", 0.0774, 0.4545, 0.8696], ["O", "8c", 0.117, 0.3547, 0.4813], ["O", "8c", 0.1322, 0.1319, 0.4981], ["O", "8c", 0.2195, 0.0351, 0.8968], ["O", "8c", 0.2492, 0.2472, 0.2497]], "relaxed_in": "r²SCAN", "starting_structure": "a calculated one from the Materials Project", "slab": {"atoms": 138, "thickness_A": 17.8, "surface_cell": {"a": 5.82, "b": 21.01, "gamma": 90.0}}}, "ground_state": {"method": "r²SCAN", "program": "dft", "energy_above_hull_meV_per_atom": 32, "magnetic_order": "none"}, "notes_on_the_results": {"notes": ["Another cut of this face gives 0.94 J/m²."]}, "run_times": {"this_property": ["The learned potential PET-OMat, first guess at the structure, which DFT may not use (46 atoms): 11 s on 4 vCPUs (AMD EPYC).", "The learned potential PET-OMat, screening and relaxations of candidate slabs, 4 runs: from 3.3 min (at most 128 atoms, 1 face) to 12 min (at most 200 atoms, 8 faces) on 16 vCPUs (AMD EPYC), summing to 27 min.", "r²SCAN relaxation in a fixed cell, 8 runs (8 k-points, cell with vacuum): from 38 s (46 atoms, 5 steps) to 6.5 min (138 atoms, 9 steps) on 16 vCPUs (AMD EPYC), summing to 26 min.", "r²SCAN single point, 14 runs: from 28 s (46 atoms, 15 k-points, cell with vacuum) to 3.0 min (138 atoms, 10 k-points, cell with vacuum) on 16 vCPUs (AMD EPYC), summing to 20 min.", "r²SCAN single point (46 atoms, 6 k-points, cell with vacuum): 40 s on 4 vCPUs (AMD EPYC).", "r²SCAN single point with band energies, 6 runs: from 23 s (46 atoms, 45 k-points, bands at 1 k-point) to 6.5 min (138 atoms, 10 k-points, bands at 14 k-points, cell with vacuum) on 16 vCPUs (AMD EPYC), summing to 22 min.", "HSE06 single point (46 atoms, 16 k-points): 49 s on 32 vCPUs (AMD EPYC).", "HSE06 single point, 2 runs (92 atoms, 3 k-points, cell with vacuum): 29 to 32 min each on 32 vCPUs (AMD EPYC).", "HSE06 single point, 2 runs (cell with vacuum): 16 min (46 atoms, 6 k-points) and 88 min (92 atoms, 3 k-points) on 16 vCPUs (AMD EPYC).", "Together these used 86 vCPU-hours.", "These runs were for 4 cuts of its faces together."]}}